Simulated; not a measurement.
{"formula": "KSeO2Cl", "space_group": "P2_1/m", "property": "orbital make-up of the electronic states", "method": {"name": "r²SCAN, with Löwdin's projections of the states", "program": "our DFT code", "known_error": "In our tests on 61 crystals, our DFT code and VASP agreed within 0.05 eV on a centre and 1 point on a share nine times in ten, but another choice of orbitals often changes a share by 10 to 60% of itself, and typically moves a centre by 0.1 eV, or by 0.3 for an early metal's d and 0.7 for a metal's p."}, "notes": ["Our DFT code projects the states on free atoms' orbitals, made orthogonal by Löwdin's method, and our own script averages over energy, so counts and shares are approximate.", "A shell's centre is the mean energy of the middle 80% of its filled states, over all its element's atoms, and its marks are the means around their 10% and 90% points. Its count includes its share of the bonds, so a formally empty shell has one too.", "What a shell has below the lowest energy that is counted, as in the 2s bands of N, O and F, is left out, so its count can be short.", "Energies are from the valence-band top, and states are counted down to −12 eV, or −17 for K 3p. A shell may have gaps between its marks, so its centre is a mean and needn't be a level. Weight in a distant band can pull a mark far out, and the centre too.", "The shares of the highest filled and the lowest empty state are means over any states that are degenerate with them. Those within 0.3 eV can differ, since a flatter band nearby can outweigh that state.", "The rest of the states lies in shells that aren't named, such as most elements' outer s, or in no orbital, as between the atoms. Most metals' empty p shells aren't projected on, so their neighbours' counts and shares take in part of that weight.", "These states are calculated without spin–orbit coupling, which would split Se 4p.", "The remaining notes are on the crystal's structure and ground state.", "The gap in r²SCAN is typically 20 to 30% too narrow, by our tests."], "values": {"filled_shells": {"K 3p": {"electrons_per_atom": 6.0, "centre_eV": -11.52, "lower_mark_eV": -11.6, "upper_mark_eV": -11.5}, "Se 4p": {"electrons_per_atom": 2.3, "centre_eV": -4.6, "lower_mark_eV": -6.3, "upper_mark_eV": -2.5}, "Cl 3p": {"electrons_per_atom": 5.5, "centre_eV": -1.72, "lower_mark_eV": -3.8, "upper_mark_eV": -0.8}, "O 2p": {"electrons_per_atom": 4.8, "centre_eV": -2.32, "lower_mark_eV": -5.1, "upper_mark_eV": -0.8}}, "shares_within_0.3_eV_of_the_valence_band_top_percent": {"O 2p": 39, "Cl 3p": 36, "Se 4p": 11, "the rest": 14}, "shares_within_0.3_eV_of_the_conduction_band_bottom_percent": {"Se 4p": 50, "O 2p": 35, "Cl 3p": 7, "the rest": 9}, "shares_of_the_highest_filled_state_percent": {"Cl 3p": 43, "O 2p": 32, "Se 4p": 11, "the rest": 14}, "shares_of_the_lowest_empty_state_percent": {"Se 4p": 51, "O 2p": 33, "Cl 3p": 5, "the rest": 10}}, "structure": {"cell": {"a": 5.213, "b": 5.761, "c": 7.568, "beta": 99.89}, "sites": [["K", "2e", 0.1915, 0.25, 0.328], ["Se", "2e", 0.3117, 0.25, 0.7967], ["Cl", "2e", 0.8057, 0.25, 0.8932], ["O", "4f", 0.2805, 0.0216, 0.6661]], "relaxed_in": "r²SCAN", "starting_structure": "a calculated one from the Open Quantum Materials Database"}, "ground_state": {"method": "r²SCAN", "program": "our DFT code", "energy_above_hull_meV_per_atom": 31, "magnetic_order": "none"}, "notes_on_the_results": {"notes": ["The highest energy at which K 3p holds most of the states is −11.44 eV, and the next band begins 0.90 eV above that."]}, "run_times": {"this_property": ["Our DFT code, r²SCAN single point with density of states (10 atoms, 100 k-points, 880-point k-mesh for the density of states): 23 s on 16 vCPUs (Intel Xeon)."]}}